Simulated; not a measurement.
{"formula": "Nd3NiGaS7", "space_group": "P6_3", "property": "band gap and magnetic moments under pressure", "method": {"name": "r²SCAN, from cells of slightly less and more volume with the shape and atoms relaxed, at 0 K", "program": "our DFT code", "known_error": "In our tests of r²SCAN on nine mostly stiff crystals without moments, the gap's dE/d ln V was on average 1.0 eV from the measured one and its dE/dP 7 meV per GPa, though a soft crystal's error per GPa can be many times that, and those tests say nothing of a magnet's slopes; none of those tests used our PAW files with 4f in the core."}, "notes": ["With 4f held in the core, the band edges are those of the other electrons, and the real crystal may have a 4f level between them.", "The remaining notes are on the crystal's structure and ground state.", "Nd is calculated as trivalent, with its 4f electrons held in the core, so their moment and levels are left out. Its PAW file is pslibrary's, regenerated with an added f projector that was set by agreement with VASP.", "r²SCAN can choose the wrong magnetic order, or give one to a crystal that really has none."], "caution": "Some of these results are doubtful; see the notes after them.", "values": {"gap_slope_with_pressure_meV_per_GPa": -24.3, "gap_slope_with_log_volume_eV": 1.53, "least_direct_gap_slope_with_log_volume_eV": 0.94, "log_moment_slope_with_log_volume": 0.1, "hydrostatic_bulk_modulus_GPa": 63.0}, "structure": {"cell": {"a": 9.881, "c": 6.208}, "sites": [["Nd", "6c", 0.1554, 0.3757, 0], ["Ni", "2a", 0, 0, 0.3222], ["Ga", "2b", "1/3", "2/3", 0.4235], ["S", "2b", "1/3", "2/3", 0.7846], ["S", "6c", 0.0915, 0.5686, 0.2765], ["S", "6c", 0.0962, 0.2265, 0.5836]], "relaxed_in": "r²SCAN", "starting_structure": "a calculated one from the Materials Project"}, "ground_state": {"method": "r²SCAN", "program": "our DFT code", "energy_above_hull_meV_per_atom": 0, "band_gap_eV": 1.64, "magnetic_order_without_4f_moments": "antiferromagnetic"}, "notes_on_the_results": {"notes": ["With 2% less and more volume (steps of 0.02 in ln V), and the shape and atoms relaxed, in the same magnetic order, the pressure changes by +1.31 and −1.21 GPa, which is a bulk modulus of 63.0 GPa. Each 1% of volume changes a by 0.34% and c by 0.33%.", "The r²SCAN gap changes by −32 meV when squeezed and by +30 meV when stretched, so dE/d ln V is 1.53 eV and dE/dP is −24.3 meV per GPa.", "The least direct gap changes by −19 meV when squeezed and by +19 meV when stretched, so its dE/d ln V is 0.94 eV and its dE/dP is −15.0 meV per GPa.", "The integral of the spin density's size, which is 0.16 μB per atom, changes by −0.20% when squeezed and by +0.19% when stretched, so d ln m/d ln V is 0.10.", "A slope of under 1 eV in the volume is within the method's error, so even its sign is unsure.", "The remaining notes are on the crystal's structure and ground state.", "Without a U, the gap in r²SCAN of a compound with moments on an open d shell can be several times too narrow."]}, "run_times": {"this_property": ["Our DFT code, r²SCAN relaxation in a fixed cell, 5 runs (24 atoms, 96 k-points, spin-polarised): from 61 s (1 step) to 2.1 min (5 steps) on 16 vCPUs (AMD EPYC), summing to 7.4 min.", "Our DFT code, r²SCAN single point with band energies, 3 runs (24 atoms, 96 k-points, bands at 43 k-points, spin-polarised): 63 to 65 s each on 16 vCPUs (AMD EPYC), summing to 3.2 min.", "Together these used 2.8 vCPU-hours."]}}